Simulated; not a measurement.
{"subject": "Si₃Ge with Al on 0.521% of the Si sites (1.9×10²⁰ cm⁻³)", "series": ["Dopants on 0.521% of the Si sites of Si₃Ge (1.9×10²⁰ cm⁻³)", "Al on Si in Si₃Ge"], "host": {"name": "Si₃Ge", "space_group": "P-4m2", "conventional_vectors_ang": {"a": [0.0, -3.886, 0.0], "b": [3.886, 0.0, 0.0], "c": [0.0, 0.0, 5.493]}, "about": "Its lattice was relaxed beforehand in our DFT code, with r²SCAN. It's an ordered model of an alloy whose real crystals are usually disordered.", "conduction_edge_at": "M", "valence_edge_at": "Γ"}, "cell": {"about": "One neutral dopant in a periodic cell with the undoped lattice, so the dopants form an ordered array, all of them substitutional, with no pairs, clusters or compensating defects. It doesn't show whether so much can be dissolved, or how much of it would be active in a real sample. In particular, one neutral dopant can't form a negative DX centre by taking another's electron.", "formula": "Ge64Si191Al", "nearest_dopants_apart_ang": 19.0, "vectors_ang": [[0.0, 15.542, 10.985], [15.542, 0.0, -10.985], [0.0, 15.542, -10.985]]}, "structure": {"method": "r²SCAN in VASP 6.6.1 (our patched build), on a k-mesh of 3×3×3, through Γ, with our own optimiser. PBEsol first relaxed 12 starts with no symmetry in a cell of 64 atoms: the dopant on each of the 2 distinct sites, and on the best one or two, with its neighbours moved out or in, with a bond broken in either of two ways, and shaken. r²SCAN then relaxed the lowest few there, each with the symmetry that it nearly had, and the best once more with no symmetry and a bond stretched. The lowest, and up to three others that might be lower at this concentration, were then relaxed in this cell. A form with less symmetry is taken only if it's lower by about 0.03 eV. In r²SCAN, a dopant whose valence differs from the replaced atom's began with a moment, and unless one is given lost it, or was lower without it. A hybrid's own relaxation, which wasn't run, might trap a carrier that this leaves free.", "site": "Si 2g, beside 2 Si and 2 Ge", "point_group": "mm2", "keeps_the_site's_symmetry": true, "dopant's_move_ang": 0.01, "bonds_ang": ["Si 2.423", "Si 2.423", "Ge 2.437", "Ge 2.437"], "the_replaced_atom's_bonds_ang": ["Si 2.362", "Si 2.362", "Ge 2.396", "Ge 2.396"], "atoms_near_the_dopant_ang": ["Al 0.000 0.000 0.000", "Si 1.999 0.000 1.369", "Si -1.999 0.000 1.369", "Ge 0.000 -1.970 -1.434", "Ge 0.000 1.970 -1.434", "Si 1.964 -1.939 2.691", "Si -1.964 1.939 2.691", "Si 1.964 1.939 2.691", "Si -1.964 -1.939 2.691", "Si 0.000 3.893 -0.026", "Si 0.000 -3.893 -0.026", "Si 3.908 0.000 0.007", "Si -3.908 0.000 0.007", "Si -1.936 -1.961 -2.822", "Si 1.936 -1.961 -2.822", "Si -1.936 1.961 -2.822", "Si 1.936 1.961 -2.822"], "other_forms": [{"energy_over_it_eV": 0.18, "site": "Si 1c, beside 4 Si", "point_group": "-42m", "keeps_the_site's_symmetry": true, "dopant's_move_ang": 0.0, "bonds_ang": ["Si 2.420", "Si 2.420", "Si 2.420", "Si 2.420"]}], "notes": ["Another site or form lies close, and the other methods might prefer it."]}, "lattice_strain": {"method": "r²SCAN in VASP 6.6.1 (our patched build): the doped cell's stress, less the undoped cell's and corrected for the plane waves' cutoff and the forces left on its atoms, over the host's stiffness. This is the strain that would free the cell, to first order, averaged over the dopant's orientations. It includes the free carriers' own effect. The bands below are at the undoped lattice, and the gap's further change is the undoped host's under this strain, in r²SCAN.", "known_error": "Against measured lattices, for 17 dopants in Si, Ge, diamond, GaAs, GaSb and two oxides, the median error in the strain over the dopants' density was 0.25 Å³, or 9%, with every sign right, which passed our check. In those oxides, Nb's in SrTiO₃ was 1% too large, and Sn's in In₂O₃ 37% too small. It has no layered host.", "mean_linear_strain_percent": 0.031, "by_axis_percent": {"across c": 0.026, "along c": 0.04}, "linear_strain_over_the_dopants'_density_ang3": 1.62, "gap's_further_change_eV": 0.001}, "bands": {"method": "Each method is a self-consistent run in VASP 6.6.1 (our patched build) on the structure above, with a Gaussian smearing of 0.08 eV and no spin–orbit coupling. Our own script unfolds its orbitals by projecting them on the host's Bloch states. A doped cell's band edge is where most of the weight of the host's edge state has gone, so the dopant's own states may lie in the gap beyond it. Where the dopant splits degenerate states, an edge or valley is the mean of those that fold onto one k-point of the cell. Changes are from the same cell with no dopant, and an edge's own shift is against the mean potential at the cores of the host's atoms beyond the dopant's neighbours. A share on an atom is that of the weight within all the atoms' spheres. Carriers count as free where over half of their orbital (or 35%, if that gives a whole number of them) lies on the host's few states nearest the edge, or nearly all on its nearest dozen, and the edge itself holds some. Two filled orbitals that share one such state evenly count as one. The plane waves reach 330 eV, with the PAW files Al_GW, Ge_GW and Si_GW. The undoped host's Fermi surface for that many carriers comes from fine k-meshes of its primitive cell, in the same method, at 0 K, and gives the rigid bands' values. The unfolded band's shift and slope at 4 pairs of k-points then give the values with the dopant, and those with the same carriers in a uniform background in its place. Those points lie away from the array's Bragg planes, on HSE06's surface for the nearest of 0.5, 1, 2 or 3 carriers in the cell. An ordered array also slows an orbital just by mixing in the host's states that it folds nearby, as a random alloy wouldn't. So the slope is divided by that which the same mixture of up to 14 of the nearest would have in the rigid bands. The Fermi level and the edges keep the array's repulsion between those states, except among nearly level ones, whose mean is taken. The optical mass is ne²/ε₀ωp², with ωp unscreened, so a measured plasma edge lies lower by about √ε∞. It has no enhancement by phonons. None of these functionals has the carriers' dynamical screening, which narrows a real doped crystal's gap, and only the hybrid has part of their exchange. The array folds host states near the valence edge onto each other, and the dopant's self-consistent potential mixes them. The scattering potential is the root-mean-square matrix element between those that first become nearly level, about 0.08 eV from the edge and 0.40 Å⁻¹ apart, times the cell's volume. Where a second band is nearly level at the same wavevector, the mean includes the element with it too, which may be zero by symmetry. In the Born approximation the rate of scattering between them goes as its square. It isn't a mobility, and says nothing of scattering between other states. It's left out where the dopant mixes them strongly with further levels.", "known_error": "The masses missed our check against measured plasma energies: for 10 pairs of host and dopant, HSE06's median error was 32%, and the meta-GGAs' 19 to 34%. In HSE06, Mo in In₂O₃ got no mass, and counts as a miss. P in Ge was within 1%, Sn in In₂O₃ about 10% too light, C in GaAs 45% too heavy, and Nb in SrTiO₃ 65% too light. Two labs' masses for Al in ZnO themselves differ by a factor of 1.8. The rise of the absorption edge, or of the Fermi level over the valence edge, missed our check: for 10 donors in oxides and GaN, HSE06's was always above the measured one, by a median of 0.24 eV, or 82%, and the meta-GGAs' by 0.23 to 0.29 eV. It had the right order in 39 of the 41 pairs of one lab's samples that differ by over 0.05 eV. The gap's narrowing by carriers missed our check: for Si in β-Ga₂O₃ and Zn in GaAs, HSE06 gave only about 12% of that inferred from measurements, and the meta-GGAs about 5%. In our tests on F in ZnO and Al in Si, a cutoff of 620 eV with finer grids moved the meta-GGAs' change of gap, Fermi level and mass by at most 1%. For Al in 54 atoms of Si, a finer k-mesh moved HSE06's by 3%, 1% and under 1%. The array's shape matters. For 147 dopants in two shapes of cell, scaled to one concentration, r²SCAN's change of gap differed by a median of 0.012 eV (28% of it), and for one in ten by over 0.04 eV, or more than its own size. Between two shapes of cell, for 120 donors and acceptors in r²SCAN, the dopant's effect on the Fermi level differed by a median of 0.006 eV (2% of its depth), and for one in ten by over 0.04 eV (9%). Its effect on the mass differed by under 4% of the mass for nine in ten.", "r²SCAN, a meta-GGA": {"k_mesh": "3×3×3, through Γ", "spin": "It was run without spin.", "outcome": "Each dopant gives 1 free hole to the host's valence band, or 1.9×10²⁰ cm⁻³.", "undoped_gap_eV": 0.553, "gap_change_eV": -0.029, "conduction_edge": {"shift_eV": 0.013, "weight_kept_percent": 100, "on_the_dopant_percent": 0.2}, "valence_edge": {"shift_eV": 0.042, "weight_kept_percent": 93, "on_the_dopant_percent": 1.1}, "next_valleys": [{"band": "conduction", "at": "0.33 of the way from Γ to Z", "from_the_edge_when_undoped_eV": 0.189, "change_eV": 0.002}], "free_holes": {"with_the_dopant": {"fermi_level_below_the_valence_edge_eV": 0.113, "fermi_level_below_the_conduction_edge_eV": 0.636, "optical_mass_in_electron_masses": 0.315, "unscreened_plasma_energy_eV": 0.908}, "undoped_in_a_uniform_background": {"gap_change_eV": 0.004, "fermi_level_below_the_valence_edge_eV": 0.124, "optical_mass_in_electron_masses": 0.308, "unscreened_plasma_energy_eV": 0.918}, "undoped_with_rigid_bands": {"fermi_level_below_the_valence_edge_eV": 0.124, "optical_mass_in_electron_masses": 0.308, "optical_mass_by_axis": {"across c": 0.31, "along c": 0.304}, "unscreened_plasma_energy_eV": 0.919, "states_at_the_fermi_level_per_eV_cm3": 2.6e+21}, "rigid_bands'_change_with_spin_orbit_coupling": {"fermi_level's_depth_eV": 0.035, "optical_mass_percent": 14}}, "band_at_the_fermi_surface": {"slope_over_the_undoped_band's": 0.98, "at_each_pair_of_k_points": [0.98, 0.98, 0.98, 0.98], "with_only_the_seven_nearest_put_down_to_the_array": 0.98, "with_the_array's_own_slowing": 0.94, "weight_kept_percent": 82, "on_the_dopant_percent": 1.5, "mostly_in_its_shell": "p", "on_the_replaced_atom_when_undoped_percent": 0.3}, "scattering_potential_for_holes_eV_ang3": 210.0}, "TASK, a meta-GGA made for band gaps": {"k_mesh": "3×3×3, through Γ", "spin": "It was run without spin.", "outcome": "Each dopant gives 1 free hole to the host's valence band, or 1.9×10²⁰ cm⁻³.", "undoped_gap_eV": 0.757, "gap_change_eV": -0.031, "conduction_edge": {"shift_eV": 0.014, "weight_kept_percent": 100, "on_the_dopant_percent": 0.2}, "valence_edge": {"shift_eV": 0.045, "weight_kept_percent": 94, "on_the_dopant_percent": 1.0}, "next_valleys": [{"band": "conduction", "at": "0.33 of the way from Γ to Z", "from_the_edge_when_undoped_eV": 0.254, "change_eV": 0.002}], "free_holes": {"with_the_dopant": {"fermi_level_below_the_valence_edge_eV": 0.126, "fermi_level_below_the_conduction_edge_eV": 0.852, "optical_mass_in_electron_masses": 0.286, "unscreened_plasma_energy_eV": 0.952}, "undoped_in_a_uniform_background": {"gap_change_eV": 0.004, "fermi_level_below_the_valence_edge_eV": 0.138, "optical_mass_in_electron_masses": 0.28, "unscreened_plasma_energy_eV": 0.964}, "undoped_with_rigid_bands": {"fermi_level_below_the_valence_edge_eV": 0.138, "optical_mass_in_electron_masses": 0.28, "optical_mass_by_axis": {"across c": 0.282, "along c": 0.276}, "unscreened_plasma_energy_eV": 0.964, "states_at_the_fermi_level_per_eV_cm3": 2.3e+21}}, "band_at_the_fermi_surface": {"slope_over_the_undoped_band's": 0.98, "at_each_pair_of_k_points": [0.98, 0.98, 0.98, 0.97], "with_only_the_seven_nearest_put_down_to_the_array": 0.97, "with_the_array's_own_slowing": 0.94, "weight_kept_percent": 83, "on_the_dopant_percent": 1.4, "mostly_in_its_shell": "p", "on_the_replaced_atom_when_undoped_percent": 0.3}, "scattering_potential_for_holes_eV_ang3": 220.0}, "LAK, a meta-GGA made for gaps and bonding": {"k_mesh": "3×3×3, through Γ", "spin": "It was run without spin.", "outcome": "Each dopant gives 1 free hole to the host's valence band, or 1.9×10²⁰ cm⁻³.", "undoped_gap_eV": 0.929, "gap_change_eV": -0.035, "conduction_edge": {"shift_eV": 0.013, "weight_kept_percent": 99, "on_the_dopant_percent": 0.2}, "valence_edge": {"shift_eV": 0.049, "weight_kept_percent": 91, "on_the_dopant_percent": 1.3, "split_between": [{"shift_eV": -0.233, "weight_percent": 8}, {"shift_eV": 0.049, "weight_percent": 91}]}, "next_valleys": [{"band": "conduction", "at": "0.33 of the way from Γ to Z", "from_the_edge_when_undoped_eV": 0.156, "change_eV": 0.002}], "free_holes": {"with_the_dopant": {"fermi_level_below_the_valence_edge_eV": 0.104, "fermi_level_below_the_conduction_edge_eV": 0.998, "optical_mass_in_electron_masses": 0.332, "unscreened_plasma_energy_eV": 0.884}, "undoped_in_a_uniform_background": {"gap_change_eV": 0.004, "fermi_level_below_the_valence_edge_eV": 0.12, "optical_mass_in_electron_masses": 0.321, "unscreened_plasma_energy_eV": 0.899}, "undoped_with_rigid_bands": {"fermi_level_below_the_valence_edge_eV": 0.12, "optical_mass_in_electron_masses": 0.321, "optical_mass_by_axis": {"across c": 0.322, "along c": 0.318}, "unscreened_plasma_energy_eV": 0.899, "states_at_the_fermi_level_per_eV_cm3": 2.6e+21}}, "band_at_the_fermi_surface": {"slope_over_the_undoped_band's": 0.97, "at_each_pair_of_k_points": [0.96, 0.97, 0.97, 0.96], "with_only_the_seven_nearest_put_down_to_the_array": 0.96, "with_the_array's_own_slowing": 0.92, "weight_kept_percent": 78, "on_the_dopant_percent": 2.0, "mostly_in_its_shell": "p", "on_the_replaced_atom_when_undoped_percent": 0.3}, "scattering_potential_for_holes_eV_ang3": 240.0}, "no_result": {"HSE06": "It wasn't run in this cell."}, "agreement": "The methods agree on the number of free carriers. At the undoped lattice the gap narrows in r²SCAN, TASK and LAK. Against the rigid bands', the optical mass changes by no more than 8% in r²SCAN, TASK and LAK."}, "run_times": ["PBEsol relaxation of a doped cell in VASP, 12 runs (64 atoms): 230 to 423 s each on 8 vCPUs (AMD EPYC, Intel Xeon).", "r²SCAN relaxation of a doped cell in VASP, 4 runs (64 to 256 atoms): 301 to 9,673 s each on 32 vCPUs (AMD EPYC, Intel Xeon).", "r²SCAN relaxation of a doped cell in VASP (64 atoms): 480 s on 16 vCPUs (AMD EPYC).", "r²SCAN bands of the doped cell in VASP (256 atoms): 9,500 s on 32 vCPUs (AMD EPYC).", "r²SCAN bands of the undoped cell in VASP (256 atoms): 4,386 s on 32 vCPUs (AMD EPYC).", "r²SCAN bands of the undoped cell with carriers in a uniform background in VASP (256 atoms): 5,598 s on 32 vCPUs (AMD EPYC).", "TASK bands of the doped cell in VASP (256 atoms): 6,531 s on 32 vCPUs (AMD EPYC).", "TASK bands of the undoped cell in VASP (256 atoms): 4,530 s on 32 vCPUs (Intel Xeon).", "TASK bands of the undoped cell with carriers in a uniform background in VASP (256 atoms): 5,767 s on 32 vCPUs (AMD EPYC).", "LAK bands of the doped cell in VASP (256 atoms): 9,052 s on 32 vCPUs (AMD EPYC).", "LAK bands of the undoped cell in VASP (256 atoms): 6,159 s on 32 vCPUs (Intel Xeon).", "LAK bands of the undoped cell with carriers in a uniform background in VASP (256 atoms): 5,829 s on 32 vCPUs (Intel Xeon).", "r²SCAN stress of the doped cell in VASP (256 atoms): 8,200 s on 32 vCPUs (AMD EPYC).", "r²SCAN stress of the undoped cell in VASP (256 atoms): 7,650 s on 32 vCPUs (AMD EPYC)."]}